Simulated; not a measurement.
{"formula": "TlMnInBr4", "space_group": "P2_1/m", "property": "refractive index and optical absorption", "method": {"name": "r²SCAN+U+rVV10 by independent particles, moved to HSE06's gap, without excitons, local fields, phonons or spin–orbit coupling", "program": "dft", "known_error": "We have no test on magnets, and in our tests on 54 other crystals with direct gaps over 1.2 eV, it missed the refractive index measured below the gap by 3% on average."}, "notes": ["In a magnet one shift for all transitions is crude, and those within an ion's own shell, which colour many such crystals, are missing. If p, d or f levels of Tl form a band edge, spin–orbit coupling mixes them, which can brighten a weak or forbidden transition, though not one that parity forbids, and can shrink the spread between polarisations.", "Spin–orbit coupling, which is left out, narrows the band gap by an estimated 0.24 eV, and may move the onsets by as much.", "The onsets share the error of HSE06's gap. In our tests on 44 magnetic insulators of 3d metals, HSE06 missed the measured gap, mostly an edge of absorption, by 0.7 eV on average, and was usually too wide.", "The remaining notes are on the crystal's structure and ground state.", "In our tests on five chlorides and bromides, the gap in r²SCAN with a U was up to 1.5 eV too narrow.", "With spin–orbit coupling a gap in r²SCAN+U+rVV10 is usually too narrow, so it needn't be nearer the real one than the gap without.", "r²SCAN+U+rVV10 can choose the wrong magnetic order, or give one to a crystal that really has none."], "caution": "The crystal's structure or ground state is in some doubt; see the notes after the results.", "values": {"refractive_index_at_long_wavelengths": 2.1, "electronic_permittivity": 4.4, "refractive_index_at_589_nm": 2.2, "refractive_index_at_589_nm_by_polarisation": {"along b": 2.14, "nearly perpendicular to the bc plane": 2.19, "at 4° from c": 2.26}, "birefringence_at_long_wavelengths": 0.108, "birefringence_at_589_nm": 0.127, "abbe_number": 15, "onset_of_direct_absorption_at_1_per_μm_eV": 3.78, "onset_above_band_gap_eV": 0.17, "onset_of_direct_absorption_at_10_per_μm_eV": 4.01, "direct_absorption_at_589_nm_per_μm": 0, "efficiency_of_an_ideal_solar_cell_0.5_μm_thick_by_direct_absorption_percent": 0.4}, "structure": {"cell": {"a": 7.143, "b": 7.34, "c": 9.249, "beta": 109.08}, "sites": [["Tl", "2e", 0.2057, 0.25, 0.042], ["Mn", "2e", 0.7846, 0.25, 0.2097], ["In", "2e", 0.2691, 0.25, 0.5693], ["Br", "2e", 0.5652, 0.25, 0.3696], ["Br", "2e", 0.6074, 0.25, 0.9283], ["Br", "4f", -0.0271, 0.0085, 0.7199]], "relaxed_in": "r²SCAN+U+rVV10 (U = 1.7 eV on Mn)", "starting_structure": "a calculated one from the Alexandria database"}, "ground_state": {"method": "r²SCAN+U+rVV10", "program": "dft", "energy_above_hull_meV_per_atom": 64, "magnetic_order": "antiferromagnetic"}, "notes_on_the_results": {"notes": ["Every transition is moved up by 0.49 eV, which makes the least direct gap 3.71 eV, as in HSE06. The band gap in HSE06 is 3.60 eV, and without phonons nothing is absorbed between the two.", "The transition across r²SCAN+U+rVV10's least direct gap is weak: its Kane energy 2|p|²/m is 0.53 eV, as a mean over polarisations. The first transition at that point whose mean Kane energy is 1 eV or more lies 0.21 eV higher.", "Some polarisation reaches 1 per μm at 3.73 eV, and at 3.93 eV all of them do, a spread of 0.21 eV. The first polarisation lies along b and the last at 7° from c, 83° apart.", "Up to 11 eV, the mean ε₂, smoothed by 0.1 eV, has a peak of 7.7 at 5.7 eV.", "The remaining notes are on the crystal's structure and ground state.", "The ground state's band edges weren't searched for again with spin–orbit coupling, so its gap with that may be too wide."]}, "run_times": {"this_property": ["HSE06 single point with band energies (28 atoms, 9 k-points, bands at 10 k-points, spin-polarised): 80 s on 32 vCPUs (Intel Xeon).", "PBEsol+U single point (28 atoms, 3 k-points, spin-polarised): 15 s on 4 vCPUs (Intel Xeon).", "HSE06 single point (28 atoms, 9 k-points, spin-polarised): 39 s on 32 vCPUs (Intel Xeon).", "r²SCAN+U+rVV10 single point with independent-particle optics (28 atoms, 45 k-points, 315 bands, k·p interpolation between the k-points, spin-polarised): 4.4 min on 16 vCPUs (Intel Xeon).", "r²SCAN+U+rVV10 single point with independent-particle optics (28 atoms, 45 k-points, 1 k-point for the optics, 84 empty bands, spin-polarised): 3.1 min on 16 vCPUs (Intel Xeon).", "Together these used 3.1 vCPU-hours."]}}